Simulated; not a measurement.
{"formula": "ZnScGaO4", "space_group": "Imma", "property": "refractive index and optical absorption", "method": {"name": "r²SCAN by independent particles, moved to HSE06's gap, without excitons, local fields, phonons or spin–orbit coupling", "program": "dft", "known_error": "In our tests on 54 crystals with direct gaps over 1.2 eV, it missed the refractive index measured below the gap by 3% on average, while Abbe numbers were about a quarter too high, and absorption near the edge was often only half the measured."}, "notes": ["The remaining notes are on the crystal's structure and ground state.", "The gap in r²SCAN is typically 20 to 30% too narrow, by our tests."], "structure": {"cell": {"a": 5.967, "b": 6.118, "c": 8.51}, "sites": [["Zn", "4e", 0, 0.25, 0.6225], ["Sc", "4a", 0, 0, 0], ["Ga", "4c", 0.25, 0.25, 0.25], ["O", "8h", 0, 0.0276, 0.2472], ["O", "8i", 0.2352, 0.25, 0.0148]], "relaxed_in": "r²SCAN", "starting_structure": "a calculated one from the Alexandria database"}, "values": {"refractive_index_at_long_wavelengths": 1.93, "electronic_permittivity": 3.74, "refractive_index_at_589_nm": 1.97, "refractive_index_at_589_nm_by_polarisation": {"along a": 1.96, "along b": 1.99, "along c": 1.96}, "birefringence_at_long_wavelengths": 0.027, "birefringence_at_589_nm": 0.029, "abbe_number": 39, "onset_of_direct_absorption_at_1_per_μm_eV": 4.58, "onset_above_band_gap_eV": 0.09, "onset_of_direct_absorption_at_10_per_μm_eV": 5.93, "direct_absorption_at_589_nm_per_μm": 0, "efficiency_of_an_ideal_solar_cell_0.5_μm_thick_by_direct_absorption_percent": 0.0}, "ground_state": {"method": "r²SCAN", "program": "dft", "energy_above_hull_meV_per_atom": 54, "magnetic_order": "none"}, "notes_on_the_results": {"notes": ["Every transition is moved up by 1.15 eV, which makes the least direct gap 4.56 eV, as in HSE06. The band gap in HSE06 is 4.49 eV, and without phonons nothing is absorbed between the two.", "The transition across r²SCAN's least direct gap, at Γ, is allowed: its Kane energy 2|p|²/m is 6.34 eV, as a mean over polarisations (5.4 along a, 6.7 along b and 6.9 along c). That is summed over the 3 transitions within about 0.03 eV of the lowest.", "The polarisations' onsets lie close together: their spread, from where one reaches 1 per μm to where all do, is 0.02 eV.", "Up to 12 eV, the mean ε₂, smoothed by 0.1 eV, has peaks of 4.8 at 8.3 eV and 6.0 at 10.3 eV.", "The onsets share the error of HSE06's gap. In our tests on crystals other than halides to which it gave 4 to 6 eV, HSE06 missed 14 measured band gaps by 0.4 eV on average, nearly always too narrow, and 28 edges of absorption by as much, either way."]}, "run_times": {"this_property": ["HSE06 single point with band energies (14 atoms, 45 k-points, bands at 5 k-points): 14 s on 16 vCPUs (Intel Xeon).", "r²SCAN single point with independent-particle optics (14 atoms, 5×5×5 k-mesh, 107 bands, k·p interpolation between the k-points): 48 s on 4 vCPUs (AMD EPYC).", "r²SCAN single point with independent-particle optics (14 atoms, 5×5×5 k-mesh, 1 k-point for the optics, 31 empty bands): 18 s on 4 vCPUs (AMD EPYC).", "Together these used 8.1 vCPU-minutes."]}}